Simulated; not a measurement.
{"formula": "Cu2HgSiSe2S2", "space_group": "Fmm2", "property": "point defect", "of": {"defect": "P on Si's site"}, "method": {"name": "r²SCAN supercell at one k-point, searched from several starting structures in PBEsol, corrected for its size, and set against HSE06's band edges", "program": "VASP 6.6.1, with our DFT code for the band edges and the permittivity, and pydefect 0.10.1 for the correction"}, "notes": ["Only the nearest neighbours are listed, so longer bonds may be left out.", "The remaining notes are on the crystal's structure and ground state.", "r²SCAN puts Cu's and Ag's filled d levels too high, so such a compound's gap is typically 0.6 to 1.1 eV too narrow, and can close."], "caution": "Some of these results are doubtful; see the notes after them.", "structure": {"cell": {"a": 7.92, "b": 7.962, "c": 10.574}, "sites": [["Cu", "8b", 0.25, 0.25, 0], ["Hg", "4a", 0, 0, 0.2376], ["Si", "4a", 0, 0, 0.7272], ["Se", "8c", 0, 0.2195, 0.8681], ["S", "8d", 0.2167, 0, 0.6043]], "relaxed_in": "r²SCAN", "starting_structure": "a calculated one from the Open Quantum Materials Database"}, "values": {"host_band_gap_eV": 1.32, "stable_charges": [1, 0], "transition_levels": [{"charges": "+1/0", "above_valence_band_eV": 1.3, "below_conduction_band_eV": 0.01, "kind": "shallow donor"}], "formation_energy_with_fermi_level_at_valence_band_top_eV": {"+1": 0.58, "0": 1.88, "-1": 3.29}, "formation_energy_with_fermi_level_in_mid_gap_eV": 1.23, "growth_for_these_energies": {"favours_the_defect": "most", "chemical_potentials_from_elements_at_0_K_eV": {"P": -0.21, "Si": -0.55}, "in_equilibrium_with": ["the phases into which the crystal would decompose, in its place", "elemental Hg", "solid HgSe from the Materials Project", "solid Hg₂SiSe₄ (structure by analogy)", "solid Cu₂HgSiSe₄ from the Materials Project", "solid CuP₂ from the Materials Project"]}}, "ground_state": {"method": "r²SCAN", "program": "our DFT code", "energy_above_hull_meV_per_atom": 23, "magnetic_order": "none"}, "notes_on_the_results": {"notes": ["Charges from +1 to −1 were calculated, in a supercell of 48 atoms whose images lie 10.3 Å apart. There, at one mean-value k-point, away from Γ, VASP relaxed twelve defect structures with PBEsol, and then, with r²SCAN, the best at each charge that the defect held. A relaxation stops, often at its first step in the second functional, once it is predicted to gain under 4 meV more in the first or 8 meV in the second, and that gain is counted. One that runs out of steps may have up to 50 meV left. The size correction (after Kumagai and Oba) uses a static permittivity of 10.9 to 17.2 by axis, from our DFT code's perturbation theory with r²SCAN. That functional gives this crystal a direct gap of only 0.53 eV, so the permittivity is a rough one, from a coarse k-mesh that avoids the points of high symmetry.", "Aligned by the mean electrostatic potential, HSE06's valence-band top lies 0.66 eV below r²SCAN's, and its conduction-band bottom 0.12 eV above r²SCAN's, whose gap is 0.54 eV with the supercell's settings. These values leave out spin–orbit coupling, which hardly changes the ground state's gap. Unless it is said below, a deep level stays put while those edges move, so its depth changes by that edge's shift.", "The level (+1/0) is shallow: no deeper state of its electron was found by a search that began in PBEsol, and a hydrogen-like model with a calculated band mass of 0.17 free-electron masses binds it by roughly 0.012 eV. No negative state was found to be stable in the gap (though the crossing (+1/−1) lies only 0.04 eV inside the conduction band).", "At a charge of +1, it has 2 S at 2.09 to 2.13 Å and 2 Se at 2.27 to 2.30 Å, where Si had 2 S at 2.15 Å and 2 Se at 2.30 Å.", "At a charge of −1 it or the atoms near it can rearrange, but the best such structure that was found misses being stable by 0.09 eV where it comes nearest: it has 2 S at 2.13 to 2.16 Å and 1 Se at 2.43 Å, where Si had 2 S at 2.15 Å and 2 Se at 2.30 Å (of which 1 Se is now 3.60 Å away), and lies 1.4 Å off the site.", "These energies put the crystal 23 meV per atom above its competing phases of other formulas, which is within the functional's error, so it is taken as level with them, which narrows the chemical potentials' range or fixes them."], "on_the_method": {"known_error": "Twenty donors' levels were 0.15 eV from measured ones on average, but the seven deeper than 0.1 eV were 0.4 off and the worst 1.4; formation energies were 0.5 eV off for Schottky and Frenkel pairs, nearly all in halides, and a like calculation of neutral oxygen vacancies was 0.8 eV off."}}, "run_times": {"this_property": ["Our DFT code, r²SCAN single point (8 atoms, 4×4×4 k-mesh): 5 s on 4 vCPUs (AMD EPYC).", "Our DFT code, HSE06 single point with band energies (8 atoms, 5×5×5 k-mesh, bands at 2 k-points): 83 s on 16 vCPUs (AMD EPYC).", "Our DFT code, r²SCAN single point with band energies (8 atoms, 5×5×5 k-mesh, bands at 4 k-points): 11 s on 4 vCPUs (AMD EPYC).", "Our DFT code, r²SCAN DFPT permittivity and Born charges with their ground state (8 atoms, 4×4×4 k-mesh): 7.1 min on 4 vCPUs (AMD EPYC).", "Our DFT code, r²SCAN DFPT Γ-point phonons with their ground state (8 atoms, 4×4×4 k-mesh): 27 s on 16 vCPUs (AMD EPYC).", "pydefect, finite-size charge corrections, 11 runs: 2 to 5 s each on 4 vCPUs (AMD EPYC), summing to 26 s.", "Its runs, timed or not, include those on the perfect crystal, and any on an element, but not those behind its hull of competing phases."]}}